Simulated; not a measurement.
{"formula": "CaRhGe", "space_group": "P4/nmm", "property": "Bader charges", "method": {"name": "r²SCAN, with Bader's analysis of the density", "program": "our DFT code", "known_error": "In our tests on over 100 crystals, our DFT code's and VASP's mean charges of an element differed by 0.01 e in the median, and by about 0.3 e at most, in perchlorates, where our DFT code's match a calculation with all the electrons."}, "notes": ["A Bader charge is not an oxidation state: in a salt it's usually smaller, and in an alloy it also counts how the atoms share the space.", "Our own script averages the atoms' charges, and gives any maximum of the density on a bond between two like atoms of a non-metal or metalloid to those atoms.", "Electrons between the atoms, as in an electride, count as an atom's unless the density has a maximum there."], "values": {"mean_charges_e": {"Ca": 1.34, "Rh": -0.71, "Ge": -0.62}, "mean_basin_volumes_Å3": {"Ca": 14.9, "Rh": 19.3, "Ge": 26.4}}, "structure": {"origin_choice": 2, "cell": {"a": 4.186, "c": 6.908}, "sites": [["Ca", "2c", 0.25, 0.25, 0.3234], ["Rh", "2a", 0.75, 0.25, 0], ["Ge", "2c", 0.25, 0.25, 0.8013]], "relaxed_in": "r²SCAN", "starting_structure": "a calculated one from the Open Quantum Materials Database"}, "ground_state": {"method": "r²SCAN", "program": "our DFT code", "energy_above_hull_meV_per_atom": 13, "magnetic_order": "none"}, "run_times": {"this_property": ["Our DFT code, r²SCAN single point with Bader charges (6 atoms, 720 k-points): 16 s on 4 vCPUs (AMD EPYC)."]}}